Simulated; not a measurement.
{"formula": "Na5P3O10·6H2O", "space_group": "P-1", "property": "point defect", "of": {"defect": "H vacancy", "site": ["H", "2i", 0.3916, 0.9941, 0.8993]}, "method": {"name": "r²SCAN+rVV10 supercell at one k-point, searched from several starting structures in PBEsol, corrected for its size, and set against HSE06's band edges", "program": "VASP 6.6.1, with our DFT code for the band edges and the permittivity, and pydefect 0.10.1 for the correction"}, "notes": ["The remaining notes are on the crystal's structure and ground state.", "The gap in r²SCAN+rVV10 is typically 20 to 30% too narrow, by our tests."], "caution": "Some of these results are doubtful; see the notes after them.", "structure": {"cell": {"a": 7.454, "b": 9.651, "c": 10.207, "alpha": 90.9, "beta": 94.19, "gamma": 92.61}, "sites": [["Na", "2i", 0.0519, 0.0885, 0.3636], ["Na", "2i", 0.0892, 0.4345, 0.3794], ["Na", "2i", 0.2301, 0.7403, 0.8424], ["Na", "2i", 0.4152, 0.4405, 0.6404], ["Na", "2i", 0.4261, 0.0484, 0.6479], ["H", "2i", 0.0624, 0.4896, 0.8836], ["H", "2i", 0.0904, 0.9889, 0.9036], ["H", "2i", 0.0856, 0.1023, 0.0867], ["H", "2i", 0.0952, 0.4176, 0.0895], ["H", "2i", 0.1694, 0.7454, 0.1231], ["H", "2i", 0.3389, 0.2695, 0.2491], ["H", "2i", 0.3764, 0.7353, 0.1251], ["H", "2i", 0.3916, 0.9941, 0.8993], ["H", "2i", 0.3874, 0.2217, 0.3899], ["H", "2i", 0.3847, 0.5073, 0.8914], ["H", "2i", 0.4397, 0.0923, 0.0996], ["H", "2i", 0.4313, 0.4147, 0.0975], ["P", "2i", 0.047, 0.232, 0.6466], ["P", "2i", 0.2601, 0.2463, 0.891], ["P", "2i", 0.2832, 0.7371, 0.5058], ["O", "2i", 0.0161, 0.9142, 0.859], ["O", "2i", 0.0087, 0.4369, 0.1543], ["O", "2i", 0.0653, 0.2277, 0.8045], ["O", "2i", 0.1054, 0.3733, 0.6033], ["O", "2i", 0.1321, 0.1083, 0.5907], ["O", "2i", 0.1581, 0.7443, 0.6158], ["O", "2i", 0.1663, 0.7939, 0.3728], ["O", "2i", 0.2495, 0.382, 0.9681], ["O", "2i", 0.26, 0.12, 0.9793], ["O", "2i", 0.2655, 0.7274, 0.0678], ["O", "2i", 0.2851, 0.2522, 0.3306], ["O", "2i", 0.3324, 0.592, 0.4693], ["O", "2i", 0.4021, 0.2487, 0.7931], ["O", "2i", 0.443, 0.8414, 0.52], ["O", "2i", 0.4521, 0.9285, 0.8453], ["O", "2i", 0.4601, 0.572, 0.8429]], "relaxed_in": "r²SCAN+rVV10", "starting_structure": "a calculated one from the Materials Project"}, "values": {"stable_charges": null, "transition_levels": null, "formation_energy_with_fermi_level_at_valence_band_top_eV": null, "formation_energy_with_fermi_level_in_mid_gap_eV": null}, "ground_state": {"method": "r²SCAN+rVV10", "program": "our DFT code", "energy_above_hull_meV_per_atom": 13, "magnetic_order": "none"}, "notes_on_the_results": {"notes": ["Charges from +1 to −1 were calculated, in a supercell of 144 atoms whose images lie 11.9 Å apart. There, at one mean-value k-point, away from Γ, VASP relaxed six defect structures with PBEsol, and then, with r²SCAN+rVV10, the best at each charge that the defect held. A relaxation stops, often at its first step in the second functional, once it is predicted to gain under 4 meV more in the first or 8 meV in the second, and that gain is counted. One that runs out of steps may have up to 50 meV left. The size correction (after Kumagai and Oba) uses a static permittivity of 4.0 to 5.9 by axis. Of three sites it is on the one that is lowest at a charge of −1, by 0.30 and 0.54 eV in PBEsol. Its other charges were started only there, and on another site its levels may differ. Of the twelve sites that H has, only three were calculated.", "The band edges are HSE06's, by our DFT code, 6.4 eV apart. Aligned by the mean electrostatic potential, HSE06's valence-band top lies 0.83 eV below r²SCAN+rVV10's, and its conduction-band bottom 0.47 eV above r²SCAN+rVV10's, whose gap is 5.15 eV with the supercell's settings. Unless it is said below, a deep level stays put while those edges move, so its depth changes by that edge's shift.", "The defect's levels aren't settled, since at a charge of +1 and 0 a run didn't finish or didn't settle.", "The study goes on without counting those runs of the defect, so none of the numbers below is settled. That leaves no calculated state at a charge of +1, though one there may be stable. It may lie far lower, so any formation energy below may be far too high, and any charge beyond those that were calculated is a guess. As the Fermi level rises through the gap, the defect's charge goes from 0 to −1. (0/−1) lies 3.35 eV above the valence-band top and 3.09 eV below the conduction-band bottom: its hole traps itself on a single O (one with 2 H and 2 Na neighbours). That comes from the closed shell's own orbital, counted from the band edge, which avoids the self-interaction that spreads such a carrier. This level moves with that edge, so HSE06's shift is no part of its depth. A missing state could only deepen the acceptor level.", "At a charge of −1, its nearest O (at first 0.98 Å away) moves about 0.8 Å outwards. At a charge of 0 the defect has the trapped hole. 94% of its orbital is on one O. The O's 2 bonds to H, of 0.97 to 1.17 Å, lengthen by between 0.01 and 1.38 Å, and its 2 bonds to Na, of 2.25 to 2.33 Å, lengthen by 0.05 Å. The O moves 0.64 Å relative to those neighbours. A bond breaks between one H and one O, which part from 1.17 to 2.55 Å.", "Formation energy, not settled: 0.51 eV with the Fermi level in mid-gap (0.51 eV at the valence-band top and −2.58 eV at the conduction-band bottom), under the conditions of growth that favour the defect most, with a chemical potential, counted from the element at 0 K, of −1.06 eV for H, in equilibrium with O₂ gas at 1000 K and 1 bar, solid Na₂HPO₄·H₂O from the Materials Project and solid Na₂HPO₄·7H₂O from the Materials Project. Under the conditions that favour it least, it costs 0.35 eV more. Where the energy is below zero, the defect would form until it had moved the Fermi level. These energies put the crystal 13 meV per atom above its competing phases of other formulas, which is within the functional's error, so it is taken as level with them, which narrows the chemical potentials' range or fixes them.", "At a charge of 0 the defect can capture an electron from the conduction-band bottom, which frees 3.09 eV. Its luminescence isn't settled, since its levels aren't, so these numbers are only for information. The atoms then move, by 3.8 amu^½ Å in mass-weighted distance, and give 1.78 eV to phonons, so the emission peaks at 1.32 eV. Of that relaxation, 0.48 eV is the correction for the cell's size, mostly for the ions' polarisation beyond it. The motion and its forces are only those within the cell. By the forces that set off that motion, the phonons' mean energy is 81 meV, and so the Huang–Rhys factor is 22. That makes the band 0.89 eV wide at half its height in the cold, and 0.93 eV at 300 K. The two states' parabolas cross 0.24 eV up, which is the classical barrier to capture without light. Any error in HSE06's gap passes into these energies.", "At a charge of +1 and 0 at least one starting structure didn't settle, or rearranged the whole cell, and is left out."], "on_the_method": {"known_error": "This sort of defect wasn't checked systematically, but donors' levels deeper than 0.1 eV were 0.4 eV from measured ones on average, and anion vacancies' 0.6 eV; formation energies were 0.5 eV off for Schottky and Frenkel pairs, nearly all in halides, and a like calculation of neutral oxygen vacancies was 0.8 eV off."}}, "run_times": {"this_property": ["Our DFT code, r²SCAN single point, 2 runs (72 atoms): 9 s (12 k-points) and 28 s (60 k-points) on 16 vCPUs (AMD EPYC).", "Our DFT code, r²SCAN single point with band energies, 3 runs (72 atoms): from 20 s (12 k-points, bands at 22 k-points) to 44 s (12 k-points, bands at 83 k-points) on 16 vCPUs, summing to 89 s.", "Our DFT code, HSE06 single point with band energies (72 atoms, 8 k-points, bands at 1 k-point): 3.7 min on 32 vCPUs (Intel Xeon).", "Our DFT code, r²SCAN DFPT Γ-point phonons, permittivity and Born charges with their ground state (72 atoms, 12 k-points, further k-points of its own for the field's response): 5.4 min on 16 vCPUs (Intel Xeon).", "pydefect, finite-size charge corrections, 11 runs: 2 to 4 s each on 4 vCPUs, summing to 30 s.", "Its runs, timed or not, include those on the perfect crystal, and any on an element, but not those behind its hull of competing phases."]}}